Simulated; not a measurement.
{"formula": "SiC", "crystal": "4H-SiC", "space_group": "P6_3mc", "property": "how much a point defect lowers the lattice thermal conductivity", "of": {"defect": "Re on Si's site", "site": "2b (0.3333, 0.6667, 0.25)", "charge": 1, "unpaired_electrons": 2, "guest's_distance_from_that_site_in_r²SCAN_Å": 0.0, "masses_amu": {"Re": 186.2, "Si": 28.1}, "1e20_per_cm3_as_percent_of_the_atoms": 0.1}, "series": ["Defects on Si's site in 4H-SiC, at a charge of +1, as scatterers of heat", "Re on Si's site in 4H-SiC, at each charge, as a scatterer of heat", "Re on Si's site in different crystals, at a charge of +1, as a scatterer of heat"], "method": {"programs": "VASP 6.6.1 for the forces, phono3py 4.13 for three-phonon scattering and the Boltzmann equation, FourPhonon 1.3 for four-phonon scattering, and our own scripts for the sum over the three lowest branches, isotope scattering (by Tamura's formula), relaxations, force constants and T-matrix", "steps": ["The defect's spin and starting structure were taken from a separate search of ours in VASP, among several structures. By that search's energies in r²SCAN, set against HSE06's band edges, this is its stable charge for Fermi levels from 0.39 to 2.08 eV above the valence-band top, in a gap of 3.14 eV.", "It was relaxed in r²SCAN in supercells of 72 and 256 sites, and from r²SCAN's structure in HSE06 and in PBEsol in 72, each at that method's own lattice constants, in a uniform background charge, with its spin held. Since one k-point can distort a defect in the small supercell, r²SCAN relaxed it there with 3 symmetric ones, and the force that one alone then leaves was taken out of the other two methods' relaxations. Its distances and stretching constants are given for the large supercell in r²SCAN, and for the small one in the other two. ", "In each of those, force constants were calculated for the guest and its first neighbours, and for any far-moved or spin-bearing atoms and their neighbours, by moves of ±0.02 Å, with symmetry used for equivalent atoms. In r²SCAN's small supercell that was done for the nearest 17 atoms, out to about the second neighbours, and every method takes the outer ones' part from there. HSE06 and PBEsol take the change from the small supercell to the large one from r²SCAN. Further out, to about 8 Å, the change in the force constants comes from the defect's strain and the pure crystal's third-order constants.", "Each phonon's rate of scattering is the T-matrix's, which holds to all orders for one defect in an endless crystal (after Mingo and others, 2010). It's averaged over the defect's orientations, multiplied by the concentration, and added to the phonon's other rates. A rate that is given for a frequency is a weighted mean over the phonons within about 12% of it, each scaled to it as the fourth power (or within about 20% and as the square, for the pure crystal's). So near a sharp resonance it can be far from the rate at that very frequency. Mass and bonds interfere, so their separate parts don't add up to the whole. A resonance here is a frequency at which one scattering channel's phase shift rises through an odd multiple of π/2, where that channel scatters as strongly as it can. It may be sharp or very broad, and is counted only if the shift goes on by at least 0.1π before it falls back. The shifts are found with the crystal's spectrum smoothed over about 0.2% of its highest frequency, so a resonance that needs a sharper feature of that spectrum, such as a flat band's edge, isn't counted. In 200 tests on coarser grids of frequencies and wavevectors, 96% gave the same result within 3%. In the others the lowest resonance moved by up to 60%, or was found on only one grid.", "The pure crystal was relaxed in each method, at 0 K and with no thermal expansion. HSE06's was relaxed in r²SCAN with the hybrid's change in the forces and stress added, as found in a supercell of 72 atoms.", "Its harmonic force constants come from moving each atom by ±0.02 Å, in r²SCAN in a supercell of 256 atoms. HSE06's and PBEsol's are those, plus the method's own difference from r²SCAN in 72 atoms. Each supercell has one k-point, away from Γ, and a cutoff of 420 eV. The dipoles' long-range part has VASP's Born charges in PBEsol, and the electronic permittivity in r²SCAN from our DFT code. It's multiplied by 1.02 in HSE06 and 0.92 in PBEsol, as fitted to their distant force constants.", "Its third- and fourth-order constants were fitted to the forces in small, randomly shaken supercells, in r²SCAN and in PBEsol. HSE06 has no fit of its own. It takes r²SCAN's, with the third order multiplied by 1.03, the ratio of the two methods' cubic forces in one shaken supercell.", "The conductivity is the lattice's alone, with three-phonon, four-phonon and natural isotope scattering, and is a mean over directions unless one is named. Relaxation times were summed over a mesh of 3,703 wavevectors, except in the three lowest branches, which our own script summed over 6,000 distinct ones that crowd towards Γ. There the three- and four-phonon rates are interpolated, with the three-phonon ones near Γ calculated on meshes two and four times as fine. For longer waves than were calculated, both are taken to fall as the square of the frequency. What the full solution of the Boltzmann equation adds to the relaxation times' result was taken from a mesh of 1,125 wavevectors, and the tunnelling between branches was added."], "known_error": "This method missed our pass mark against measurements at 300 K. For 11 impurities that give few free carriers, r²SCAN's added thermal resistivity is typically off by a factor of 1.6, either way, where the mark was 1.5. The worst three are off by 2.5 to 3, and the conductivity itself typically by 22%. Of 21 pairs of their samples that differ clearly, 15 are in the right order. A twelfth impurity gave no result. It's much worse for dopants that give free carriers. For five in Si, 3C-SiC and GaN, the measured added resistivity is typically four times r²SCAN's, and can be far more, probably because the carriers' own scattering is left out. So these values aren't those of a crystal with that many free carriers. The change in the force constants is cut off beyond the nearest atoms, in every method alike. Against r²SCAN's own forces for a frozen sound wave, on ten dopants, that put the bonds' part of the scattering off by about 10% in the middle of the acoustic band, and by a typical factor of 1.5 (2.7 at worst) at the lowest frequencies tested, either way. Against published calculations of 12 defects, r²SCAN's added resistivity is within 40% for nine. For three shallow dopants it's about two to four times smaller than theirs, which we haven't explained."}, "results": {"r²SCAN": {"mean_conductivity_at_300_K_without_free_carriers_W_per_m_K": {"pure": 412, "1e17 per cm³": 405, "1e18 per cm³": 369, "1e19 per cm³": 276, "1e20 per cm³": 125, "1e21 per cm³": 32.8}, "defects_per_cm3_that_lower_it_by": {"a tenth": 9.4e+17, "half": 3e+19}, "with_1e20_defects_per_cm3": {"fall_at_300_K_percent": 70, "added_thermal_resistivity_at_300_K_m_K_per_kW": 5.6, "conductivity_at_300_K_with_part_of_the_scattering_W_per_m_K": {"the change of mass alone": 129, "the change of the bonds alone": 299}, "other_conductivities_W_per_m_K": {"across c, at 300 K": {"pure": 438, "with_defects": 130}, "along c, at 300 K": {"pure": 360, "with_defects": 115}, "at 200 K": {"pure": 898, "with_defects": 167}, "at 400 K": {"pure": 260, "with_defects": 102}, "at 600 K": {"pure": 150, "with_defects": 75.9}, "with boundaries that limit free paths to 20 nm, at 300 K": {"pure": 32.1, "with_defects": 25.3}, "with boundaries that limit free paths to 100 nm, at 300 K": {"pure": 93.8, "with_defects": 52.7}, "with boundaries that limit free paths to 1000 nm, at 300 K": {"pure": 233, "with_defects": 79.4}}, "below_which_half_of_the_heat_is_carried_by_relaxation_times_at_300_K": {"frequency_THz": {"pure": 5.1}, "free_path_nm": {"pure": 700}}, "mean_scattering_rates_of_phonons_at_300_K_per_ns": {"2 THz": {"by_the_defects": 4.4, "by_their_mass_alone": 3.6, "by_their_bonds_alone": 0.081, "in_the_pure_crystal": 1.9}, "3 THz": {"by_the_defects": 87, "by_their_mass_alone": 44, "by_their_bonds_alone": 0.42, "in_the_pure_crystal": 6.6}, "4 THz": {"by_the_defects": 840, "by_their_mass_alone": 640, "by_their_bonds_alone": 1.4, "in_the_pure_crystal": 6.6}, "6 THz": {"by_the_defects": 93, "by_their_mass_alone": 140, "by_their_bonds_alone": 8.6, "in_the_pure_crystal": 22}, "8 THz": {"by_the_defects": 68, "by_their_mass_alone": 63, "by_their_bonds_alone": 66, "in_the_pure_crystal": 30}, "12 THz": {"by_the_defects": 81, "by_their_mass_alone": 68, "by_their_bonds_alone": 43, "in_the_pure_crystal": 100}}}, "lowest_resonance": {"frequency_THz": 3.8}, "the_guest's_neighbours": [{"to": "4 C", "distance_Å": 1.99, "stretching_constant_eV_per_Å2": 15.1}], "Si's_neighbours_in_the_pure_crystal": [{"to": "4 C", "distance_Å": 1.89, "stretching_constant_eV_per_Å2": 10.0}], "principal_stiffnesses_against_moving_that_atom_alone_eV_per_Å2": {"Re": [29.3, 29.4, 29.4], "Si in the pure crystal": [25.7, 26.5, 26.5]}}, "HSE06": {"mean_conductivity_at_300_K_without_free_carriers_W_per_m_K": {"pure": 454, "1e17 per cm³": 445, "1e18 per cm³": 403, "1e19 per cm³": 296, "1e20 per cm³": 131, "1e21 per cm³": 34.0}, "defects_per_cm3_that_lower_it_by": {"a tenth": 8.5e+17, "half": 2.7e+19}, "with_1e20_defects_per_cm3": {"fall_at_300_K_percent": 71, "added_thermal_resistivity_at_300_K_m_K_per_kW": 5.4, "conductivity_at_300_K_with_part_of_the_scattering_W_per_m_K": {"the change of mass alone": 135, "the change of the bonds alone": 321}, "other_conductivities_W_per_m_K": {"across c, at 300 K": {"pure": 482, "with_defects": 136}, "along c, at 300 K": {"pure": 396, "with_defects": 120}, "at 200 K": {"pure": 973, "with_defects": 173}, "at 400 K": {"pure": 287, "with_defects": 108}, "at 600 K": {"pure": 165, "with_defects": 80.8}, "with boundaries that limit free paths to 20 nm, at 300 K": {"pure": 33.0, "with_defects": 26.0}, "with boundaries that limit free paths to 100 nm, at 300 K": {"pure": 98.2, "with_defects": 54.9}, "with boundaries that limit free paths to 1000 nm, at 300 K": {"pure": 251, "with_defects": 83.2}}, "below_which_half_of_the_heat_is_carried_by_relaxation_times_at_300_K": {"frequency_THz": {"pure": 5.1}, "free_path_nm": {"pure": 820}}, "mean_scattering_rates_of_phonons_at_300_K_per_ns": {"2 THz": {"by_the_defects": 4.6, "by_their_mass_alone": 3.6, "by_their_bonds_alone": 0.084, "in_the_pure_crystal": 1.8}, "3 THz": {"by_the_defects": 100, "by_their_mass_alone": 44, "by_their_bonds_alone": 0.43, "in_the_pure_crystal": 6.0}, "4 THz": {"by_the_defects": 770, "by_their_mass_alone": 630, "by_their_bonds_alone": 1.4, "in_the_pure_crystal": 5.9}, "6 THz": {"by_the_defects": 89, "by_their_mass_alone": 140, "by_their_bonds_alone": 9.2, "in_the_pure_crystal": 20}, "8 THz": {"by_the_defects": 68, "by_their_mass_alone": 64, "by_their_bonds_alone": 78, "in_the_pure_crystal": 30}, "12 THz": {"by_the_defects": 82, "by_their_mass_alone": 69, "by_their_bonds_alone": 44, "in_the_pure_crystal": 91}}}, "lowest_resonance": {"frequency_THz": 3.8}, "the_guest's_neighbours": [{"to": "4 C", "distance_Å": 1.97, "stretching_constant_eV_per_Å2": 15.8}], "Si's_neighbours_in_the_pure_crystal": [{"to": "4 C", "distance_Å": 1.88, "stretching_constant_eV_per_Å2": 10.5}], "principal_stiffnesses_against_moving_that_atom_alone_eV_per_Å2": {"Re": [29.8, 29.8, 29.8], "Si in the pure crystal": [26.4, 27.1, 27.1]}}, "PBEsol": {"mean_conductivity_at_300_K_without_free_carriers_W_per_m_K": {"pure": 415, "1e17 per cm³": 407, "1e18 per cm³": 368, "1e19 per cm³": 269, "1e20 per cm³": 120, "1e21 per cm³": 31.4}, "defects_per_cm3_that_lower_it_by": {"a tenth": 8.4e+17, "half": 2.6e+19}, "with_1e20_defects_per_cm3": {"fall_at_300_K_percent": 71, "added_thermal_resistivity_at_300_K_m_K_per_kW": 5.9, "conductivity_at_300_K_with_part_of_the_scattering_W_per_m_K": {"the change of mass alone": 125, "the change of the bonds alone": 286}, "other_conductivities_W_per_m_K": {"across c, at 300 K": {"pure": 440, "with_defects": 125}, "along c, at 300 K": {"pure": 363, "with_defects": 110}, "at 200 K": {"pure": 888, "with_defects": 158}, "at 400 K": {"pure": 262, "with_defects": 97.9}, "at 600 K": {"pure": 151, "with_defects": 73.0}, "with boundaries that limit free paths to 20 nm, at 300 K": {"pure": 31.6, "with_defects": 24.7}, "with boundaries that limit free paths to 100 nm, at 300 K": {"pure": 92.0, "with_defects": 50.9}, "with boundaries that limit free paths to 1000 nm, at 300 K": {"pure": 230, "with_defects": 76.3}}, "below_which_half_of_the_heat_is_carried_by_relaxation_times_at_300_K": {"frequency_THz": {"pure": 4.9}, "free_path_nm": {"pure": 850}}, "mean_scattering_rates_of_phonons_at_300_K_per_ns": {"2 THz": {"by_the_defects": 5.8, "by_their_mass_alone": 4.4, "by_their_bonds_alone": 0.11, "in_the_pure_crystal": 2.2}, "3 THz": {"by_the_defects": 180, "by_their_mass_alone": 60, "by_their_bonds_alone": 0.59, "in_the_pure_crystal": 6.0}, "4 THz": {"by_the_defects": 450, "by_their_mass_alone": 740, "by_their_bonds_alone": 1.9, "in_the_pure_crystal": 5.8}, "6 THz": {"by_the_defects": 77, "by_their_mass_alone": 120, "by_their_bonds_alone": 14, "in_the_pure_crystal": 23}, "8 THz": {"by_the_defects": 74, "by_their_mass_alone": 61, "by_their_bonds_alone": 88, "in_the_pure_crystal": 35}, "12 THz": {"by_the_defects": 86, "by_their_mass_alone": 67, "by_their_bonds_alone": 51, "in_the_pure_crystal": 100}}}, "lowest_resonance": {"frequency_THz": 3.6}, "the_guest's_neighbours": [{"to": "4 C", "distance_Å": 1.98, "stretching_constant_eV_per_Å2": 15.6}], "Si's_neighbours_in_the_pure_crystal": [{"to": "4 C", "distance_Å": 1.89, "stretching_constant_eV_per_Å2": 10.1}], "principal_stiffnesses_against_moving_that_atom_alone_eV_per_Å2": {"Re": [28.3, 28.3, 28.6], "Si in the pure crystal": [24.6, 25.3, 25.3]}}}, "agreement": "At 300 K, 1e20 of these defects per cm³ lower the mean conductivity by 70% in r²SCAN, 71% in HSE06 and 71% in PBEsol. So the methods agree closely on the added resistivity, whose largest value is 1.10 times the smallest. Beside that of the Si that it replaces, the guest's mean stiffness is 12% higher in r²SCAN, 11% higher in HSE06 and 13% higher in PBEsol. In every method the change of mass alone scatters more than that of the bonds. The lowest resonance is at 3.8 THz in r²SCAN, 3.8 THz in HSE06 and 3.6 THz in PBEsol.", "structure": {"host": {"cell_in_Å": {"r²SCAN": {"a": 3.076, "c": 10.071}, "HSE06": {"a": 3.069, "c": 10.048}, "PBEsol": {"a": 3.079, "c": 10.08}}, "sites_in_r²SCAN": [["Si", "2a", 0.0, 0.0, 0.0], ["Si", "2b", 0.3333, 0.6667, 0.25], ["C", "2a", 0.0, 0.0, 0.1874], ["C", "2b", 0.3333, 0.6667, 0.4381]], "starting_structure": "a calculated one from the Alexandria database"}, "the_guest's_place_in_r²SCAN_as_fractions_of_the_cell": [0.335, 0.668, 0.25], "nearby_atoms_in_r²SCAN_in_Å_from_the_guest_with_x_along_a_and_y_in_the_plane_of_a_and_b": [["Re", 0.0, 0.0, 0.0], ["C", -0.01, -1.87, -0.67], ["C", -1.62, 0.93, -0.67], ["C", 1.62, 0.93, -0.67], ["C", 0.0, 0.0, 1.99], ["Si", -1.56, 2.7, 0.01], ["Si", 1.56, -2.7, 0.01], ["Si", 3.12, -0.01, 0.01], ["Si", 1.55, 2.7, 0.01], ["Si", -3.12, -0.01, 0.01], ["Si", -1.57, -2.7, 0.01], ["Si", -0.01, -1.79, -2.57], ["Si", 0.0, -1.81, 2.55], ["Si", -1.56, 0.89, -2.57], ["Si", -1.57, 0.9, 2.55], ["Si", 1.55, 0.89, -2.57], ["Si", 1.57, 0.9, 2.55]]}, "notes": {"on all the methods": ["These values are for this defect alone, spread at random, with no clusters or precipitates. The higher concentrations may be far more than the crystal can dissolve.", "A charged defect comes with free carriers or with other defects that balance its charge, and their own scattering is left out, as is any heat that carriers conduct. For a shallow dopant, the free carriers can scatter more than the dopant does.", "The charge's pull on the ions is included only within the supercell. In 16 tests in r²SCAN, carrying it on to 11 Å by Coulomb's law typically raised the added resistivity by about 10% (from −4 to +21%), so it's probably a little low here, unless other charges screen that pull. The rates at the lowest frequencies typically rose by half, and at most nearly threefold, while some others fell. In 56 more tests it moved the lowest resonance by over 10% in about a tenth, and at most by a factor of two.", "Scattering by the defect's spin, or by its hopping between equivalent distortions, is left out.", "Spin–orbit coupling is left out.", "In r²SCAN, the added resistivity at 1e20 per cm³ changes by 4.4% without the finest mesh of wavevectors, by relaxation times, and by 2% if the second neighbours' own force constants come from the strain alone.", "In the small supercell, one k-point leaves a force of up to 0.15 eV/Å in r²SCAN on the structure that was relaxed with several. So the defect feels its periodic images strongly there, and the other methods' differences from r²SCAN are less sure.", "The pure crystal's own force constants and scattering rates were calculated once beforehand, in 392 core-hours, which the runs below leave out.", "VASP prints its BRMIX warning once in a charged cell's first, rough run, since that starts from neutral atoms' density. That one is harmless."]}, "run_times": ["r²SCAN relaxation in VASP, 2 runs (72 to 256 atoms): 1,322 to 8,240 s each on 32 vCPUs (AMD EPYC).", "r²SCAN relaxation in VASP (72 atoms): 667 s on 16 vCPUs (Intel Xeon).", "r²SCAN force constants in VASP, 2 runs (72 atoms): 1,239 to 8,708 s each on 16 vCPUs (AMD EPYC, Intel Xeon).", "the change in the force constants, and the supercell's stability, 4 runs: 2 to 3 s each on 4 vCPUs (AMD EPYC, Intel Xeon).", "r²SCAN force constants in VASP, 3 runs (256 atoms): 5,479 to 23,698 s each on 32 vCPUs (AMD EPYC).", "the T-matrix, and the Boltzmann equation in phono3py, 3 runs: 235 to 383 s each on 16 vCPUs (AMD EPYC, Intel Xeon).", "the scattering's phase shifts, for any resonances, 3 runs: 76 to 83 s each on 16 vCPUs (AMD EPYC, Intel Xeon).", "HSE06 relaxation in VASP (72 atoms): 2,763 s on 16 vCPUs (AMD EPYC).", "HSE06 single point, with the orbitals' phases, in VASP (72 atoms): 2,104 s on 16 vCPUs (Intel Xeon).", "HSE06 force constants in VASP, 2 runs (72 atoms): 6,353 to 11,669 s each on 16 vCPUs (AMD EPYC, Intel Xeon).", "PBEsol relaxation in VASP (72 atoms): 206 s on 16 vCPUs (AMD EPYC).", "PBEsol force constants in VASP (72 atoms): 729 s on 16 vCPUs (AMD EPYC)."]}